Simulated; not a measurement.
{"formula": "Ba2Ag3Ga4Sn", "space_group": "P-4m2", "property": "Bader charges", "method": {"name": "r²SCAN, with Bader's analysis of the density", "program": "our DFT code", "known_error": "In our tests on over 100 crystals, our DFT code's and VASP's mean charges of an element differed by 0.01 e in the median, and by about 0.3 e at most, in perchlorates, where our DFT code's match a calculation with all the electrons."}, "notes": ["Sites are numbered by element in the order of the structure's list, and are given only where an element's atoms differ by 0.05 e or more.", "A Bader charge is not an oxidation state: in a salt it's usually smaller, and in an alloy it also counts how the atoms share the space.", "Our own script averages the atoms' charges, and gives any maximum of the density on a bond between two like atoms of a non-metal or metalloid to those atoms.", "Electrons between the atoms, as in an electride, count as an atom's unless the density has a maximum there.", "The values leave out spin–orbit coupling."], "structure": {"cell": {"a": 4.581, "c": 11.429}, "sites": [["Ba", "2g", 0, 0.5, 0.2575], ["Ag", "1a", 0, 0, 0], ["Ag", "2g", 0, 0.5, 0.6235], ["Ga", "1c", 0.5, 0.5, 0.5], ["Ga", "1d", 0, 0, 0.5], ["Ga", "2g", 0, 0.5, 0.8579], ["Sn", "1b", 0.5, 0.5, 0]], "relaxed_in": "r²SCAN", "starting_structure": "a calculated one from the Alexandria database"}, "values": {"mean_charges_e": {"Ba": 1.25, "Ag": -0.58, "Ga": -0.12, "Sn": -0.26}, "charges_of_unlike_sites_e": {"Ag1": -0.43, "Ag2": -0.66, "Ga1": -0.03, "Ga2": -0.02, "Ga3": -0.22}, "mean_basin_volumes_Å3": {"Ba": 26.8, "Ag": 24.3, "Ga": 21.3, "Sn": 27.9}}, "ground_state": {"method": "r²SCAN", "program": "our DFT code", "energy_above_hull_meV_per_atom": 70, "magnetic_order": "none"}, "run_times": {"this_property": ["Our DFT code, r²SCAN single point with Bader charges (10 atoms, 384 k-points): 49 s on 4 vCPUs (AMD EPYC)."]}}